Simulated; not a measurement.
{"formula": "BiCrS2", "space_group": "R-3m", "property": "band gap", "method": {"name": "HSE06, without phonons or spin–orbit coupling", "program": "dft", "known_error": "In our tests HSE06 left no gap in two magnets that are measured to have one of about 1 eV or more."}, "notes": ["The calculation keeps the crystal's symmetry, so it could miss a gap that needs orbitals or charges to order, or atoms to pair.", "The remaining notes are on the crystal's structure and ground state.", "Without a U, r²SCAN can turn an insulating sulfide or selenide with moments into a metal, as r²SCAN did GaV₄S₈ in our tests, though most such metals had no gap in HSE06 either.", "r²SCAN can give a metal moments that are too large, or that the real one lacks, and can choose the wrong order."], "structure": {"cell": {"a": 3.52, "c": 24.515}, "sites": [["Bi", "3a", 0, 0, 0], ["Cr", "3b", 0, 0, 0.5], ["S", "6c", 0, 0, 0.1144]], "relaxed_in": "r²SCAN", "starting_structure": "a calculated one from the Alexandria database"}, "values": {"band_gap_eV": 0.0}, "ground_state": {"method": "r²SCAN", "program": "dft", "energy_above_hull_meV_per_atom": 0, "band_gap_eV": 0.0, "band_gap_with_spin_orbit_eV": 0.0, "magnetic_order": "antiferromagnetic"}, "run_times": {"this_property": ["HSE06 single point with band energies, 2 runs (8 atoms, 100 k-points, bands at 5 k-points, spin-polarised): 48 to 53 s each on 16 vCPUs (AMD EPYC).", "PBEsol+U single point, 6 runs (8 atoms, 16 k-points, spin-polarised): 6 to 8 s each on 4 vCPUs (AMD EPYC), summing to 42 s.", "PBEsol+U search for the lowest filling of the orbitals (8 atoms, 16 k-points, spin-polarised, light settings): 6 s on 4 vCPUs (AMD EPYC).", "Together these used 30 vCPU-minutes."]}}